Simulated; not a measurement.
{"material": "amorphous SiO₂/largely crystalline HfO₂ with an oxide layer of 75% Mo and 25% V", "family": "dipole layers between amorphous silica and largely crystalline hafnia", "design": {"dopant": "V", "codopant": "Mo", "share": 75}, "added_cations_1e14_per_cm2": {"Mo": 5.44, "V": 1.81}, "method": "Learned potentials made this structure. NEP89 quenched the two films, and PET-MAD relaxed them, and then, with every mass set to 25 u, melted the middle of the stack at 5000 K, held it at 3200 K for 4.5 ps, cooled it to 1400 K in 9 ps and then to 100 K, and relaxed it. r²SCAN at 500 eV (PAW, Γ point, dipole correction) then relaxed it for up to 12 steps, towards 0.12 eV/Å. Atoms tagged 0 stayed where the potentials put them, and those tagged 2 moved as one body. The undoped stacks' and crystalline oxides' values were calculated beforehand in the DFT code, with the same PAW files. A threshold shift is the vacuum step of a blank, which is the same stack with a layer of HfO₂, less this stack's.", "check_against_measurements": "This method missed its check: for six elements, differences between mean shifts were 0.32 V off, where 0.25 was allowed and predicting no change gives 0.44. That supports a large change's direction, and not its size. The other quantities are unchecked. No measured shift was compared for Mo. No measured shift was compared for V.", "limits": "There is no silicon channel, gate metal or fixed charge, and the layer was put at the interface by hand. The potentials have no explicit long-range electrostatics. PET-MAD's energies favour large dipoles more than r²SCAN's do, so it probably exaggerates differences between layers. The slab's free faces can set its gap. The melt's height is fixed by an assumed volume for each oxide, which the added thickness mostly repeats.", "note": "This is one small glass. Its step scatters from glass to glass by 0.6 to 1.2 V, depending on the layer, so only the mean of many is a prediction. A state's shares are as the DFT code divides it among the atoms, and another division would give other shares.", "zero_of_the_shifts": "The blank only adds HfO₂ to HfO₂, which should shift nothing, yet its vacuum step lies 0.26 ± 0.05 V from that of the stack with no layer, for an unknown cause. So the zero of these shifts is unsure by about that much, and those from the blank were mostly more negative than the measured ones. This layer's mean shift is negative from the blank and positive from the stack with no layer, so the calculation doesn't show which way it moves a threshold.", "threshold_shift_of_all_cells_V": {"mean": -0.216, "standard_error": 0.086, "cells": 121, "mean_from_the_stack_with_no_layer": 0.033}, "r2SCAN": {"vacuum_step_hafnia_less_silica_eV": -2.595, "slab_gap_eV": 1.428, "highest_filled_state_shares": {"O": 0.97, "Si": 0.0, "Hf": 0.0, "Mo": 0.03, "V": 0.0}, "lowest_empty_state_shares": {"O": 0.24, "Si": 0.0, "Hf": 0.03, "Mo": 0.01, "V": 0.72}, "threshold_shift_V": 1.213, "largest_force_left_eV_per_angstrom": 0.055, "dopants": {"Mo": {"effective_coordination_number": 3.91, "oxygen_bond_angstrom": 1.79, "share_of_its_oxygens_on_Si": 0.08, "share_of_its_oxygens_on_Hf": 0.46}, "V": {"effective_coordination_number": 3.84, "oxygen_bond_angstrom": 1.745, "share_of_its_oxygens_on_Si": 0.0, "share_of_its_oxygens_on_Hf": 0.78}}, "Si_O_Si_bridges": 47, "oxygens_on_one_Si": 2, "O_O_bonds": 0}, "structure_from_the_learned_potentials": {"cell_angstrom": [10.5, 10.5, 31.0], "elements": "O O O O O O O O Si O Si O O O Si O Si O O Si O Si O O Si Si Si O O O Si O O O Si O Si O O O Si O O O O O O O O Si Si Si Si O Si O O O O Si O O Si O Si O Si O O O Si Si Hf O O Hf Hf O O O O Hf O O O O O Hf O Hf O O O O Hf O O Hf O Hf O Hf O O O O O O Hf O O O O Hf Hf Hf O Hf O O Hf O O O Hf O Hf O O O Hf Hf O O Hf O Hf O O O Hf O Hf O O O O O Mo O O O O O O O O O Mo O O O Mo Mo O O Mo O Mo O O V O O V", "tags": "0010101011011011001010000001111001010101011010001010001011110011101010112121222212122121111211212112121222112222121121221121221221221121111212111111111111111111111111111111111", "positions_angstrom": [[5.346, 7.885, 5.719], [6.791, 5.822, 6.12], [7.544, 1.303, 12.99], [0.037, 2.566, 6.935], [6.409, 6.538, 12.234], [3.437, 4.273, 8.354], [8.803, 5.59, 12.273], [1.665, 0.792, 5.967], [3.61, 9.012, 11.326], [5.907, 0.227, 10.188], [1.586, 2.216, 6.729], [7.304, 5.046, 10.169], [0.029, 8.901, 10.874], [2.336, 8.826, 7.466], [7.399, 0.762, 9.763], [1.92, 3.182, 10.401], [7.77, 0.373, 6.568], [4.191, 5.452, 6.096], [7.38, 2.224, 10.522], [1.474, 7.513, 7.942], [6.835, 3.899, 12.508], [8.383, 5.905, 6.389], [7.542, 0.557, 8.164], [5.347, 9.317, 7.916], [9.937, 8.491, 6.179], [5.214, 8.133, 9.03], [2.143, 9.734, 6.104], [0.089, 3.682, 12.123], [4.841, 8.638, 12.276], [3.865, 8.369, 9.857], [9.933, 10.318, 11.375], [5.153, 6.782, 8.115], [8.458, 3.424, 8.255], [2.064, 2.271, 12.943], [2.932, 2.97, 9.169], [3.464, 0.124, 11.152], [5.375, 6.476, 6.518], [7.314, 9.071, 12.611], [8.534, 5.994, 8.014], [2.284, 8.337, 11.889], [9.028, 3.075, 6.757], [7.744, 10.218, 15.034], [9.904, 4.91, 9.95], [8.937, 9.77, 6.269], [0.682, 6.344, 11.772], [9.098, 7.178, 5.643], [3.725, 9.862, 5.663], [1.899, 6.135, 7.162], [8.635, 10.475, 10.417], [8.52, 4.809, 9.125], [6.298, 8.108, 11.819], [2.922, 4.879, 6.923], [5.168, 9.394, 6.287], [10.449, 7.977, 7.634], [8.002, 10.309, 13.455], [0.84, 8.941, 5.4], [6.401, 8.08, 10.162], [0.397, 1.127, 11.187], [9.549, 10.202, 12.944], [1.111, 2.515, 11.652], [6.382, 10.398, 5.854], [2.355, 1.893, 8.116], [1.096, 7.701, 11.006], [4.266, 2.253, 9.718], [6.773, 2.353, 12.063], [8.192, 1.866, 6.06], [4.677, 1.129, 10.786], [2.261, 3.598, 6.132], [1.535, 7.235, 9.517], [8.988, 4.465, 5.905], [10.16, 5.124, 11.547], [7.295, 5.272, 11.794], [3.865, 2.434, 25.175], [9.414, 1.022, 22.014], [2.576, 4.187, 25.545], [5.013, 7.71, 19.47], [1.2, 4.186, 24.075], [0.078, 9.436, 23.778], [7.857, 5.929, 23.584], [7.852, 9.431, 23.583], [7.938, 2.237, 17.426], [3.862, 9.434, 25.175], [3.902, 2.293, 19.565], [5.331, 5.935, 23.777], [5.016, 7.684, 25.596], [3.922, 7.598, 21.306], [2.604, 9.434, 23.592], [5.431, 4.212, 20.053], [1.075, 5.986, 20.056], [0.185, 4.07, 20.033], [6.367, 2.386, 20.236], [7.822, 7.683, 25.536], [6.874, 0.601, 21.824], [1.246, 8.933, 16.888], [1.199, 7.687, 24.076], [9.297, 4.397, 21.467], [2.571, 0.684, 25.546], [2.874, 9.369, 21.433], [1.441, 7.688, 21.975], [3.868, 5.934, 25.173], [9.187, 7.544, 21.692], [6.451, 4.186, 24.07], [6.374, 7.405, 17.904], [10.262, 7.687, 25.6], [5.018, 4.185, 25.597], [2.574, 7.687, 25.548], [1.389, 0.552, 21.792], [1.212, 0.502, 18.663], [9.11, 9.434, 25.167], [2.607, 5.938, 23.591], [0.08, 2.436, 23.779], [5.326, 9.436, 23.78], [1.48, 4.174, 21.88], [9.112, 2.435, 25.168], [5.472, 0.56, 20.029], [2.413, 2.054, 18.161], [5.014, 0.685, 25.599], [2.892, 2.412, 21.466], [7.82, 0.687, 25.532], [10.26, 0.685, 25.596], [0.065, 7.756, 20.305], [1.991, 4.132, 18.432], [7.823, 4.188, 25.545], [6.766, 7.682, 22.064], [6.443, 0.686, 24.067], [7.854, 2.443, 23.584], [7.874, 9.284, 21.512], [0.083, 5.937, 23.784], [10.265, 4.184, 25.598], [3.978, 0.664, 21.645], [1.197, 0.686, 24.074], [9.112, 5.933, 25.17], [9.651, 9.766, 20.293], [5.294, 9.341, 16.034], [6.446, 7.686, 24.066], [3.983, 4.166, 21.529], [2.695, 5.893, 21.449], [3.987, 9.599, 19.64], [2.196, 2.505, 16.224], [2.606, 2.432, 23.593], [7.795, 5.961, 21.443], [5.328, 2.436, 23.779], [7.983, 2.613, 21.423], [9.447, 2.207, 19.934], [8.96, 7.232, 19.099], [5.212, 1.91, 12.086], [3.553, 5.357, 16.537], [9.85, 4.427, 18.107], [9.856, 5.62, 16.601], [3.81, 5.689, 19.476], [1.988, 0.044, 14.72], [5.571, 1.467, 15.519], [1.634, 8.909, 19.826], [7.714, 4.328, 19.598], [7.998, 4.906, 16.461], [10.379, 1.76, 14.8], [6.458, 9.187, 20.069], [8.049, 9.487, 17.593], [7.514, 3.824, 17.822], [0.992, 6.338, 17.287], [6.696, 4.222, 21.957], [1.33, 2.378, 20.116], [2.308, 9.511, 18.044], [1.563, 1.674, 14.681], [3.287, 7.688, 18.12], [3.298, 0.32, 17.35], [6.312, 0.162, 16.303], [6.131, 6.13, 20.247], [2.668, 5.781, 17.87], [9.007, 7.234, 16.363], [5.959, 0.558, 18.126], [7.998, 7.891, 17.747], [10.419, 4.998, 15.163], [5.73, 3.957, 17.968], [10.399, 0.849, 20.676]]}, "structure_after_r2SCAN": {"cell_angstrom": [10.5, 10.5, 31.0], "elements": "O O O O O O O O Si O Si O O O Si O Si O O Si O Si O O Si Si Si O O O Si O O O Si O Si O O O Si O O O O O O O O Si Si Si Si O Si O O O O Si O O Si O Si O Si O O O Si Si Hf O O Hf Hf O O O O Hf O O O O O Hf O Hf O O O O Hf O O Hf O Hf O Hf O O O O O O Hf O O O O Hf Hf Hf O Hf O O Hf O O O Hf O Hf O O O Hf Hf O O Hf O Hf O O O Hf O Hf O O O O O Mo O O O O O O O O O Mo O O O Mo Mo O O Mo O Mo O O V O O V", "tags": "0010101011011011001010000001111001010101011010001010001011110011101010112121222212122121111211212112121222112222121121221121221221221121111212111111111111111111111111111111111", "positions_angstrom": [[5.346, 7.885, 5.719], [6.791, 5.822, 6.12], [7.585, 1.208, 13.046], [0.037, 2.566, 6.935], [6.441, 6.478, 12.246], [3.437, 4.273, 8.354], [8.84, 5.534, 12.285], [1.665, 0.792, 5.967], [3.637, 8.983, 11.351], [5.903, 0.207, 10.182], [1.586, 2.216, 6.729], [7.317, 4.995, 10.194], [0.099, 8.841, 10.753], [2.336, 8.826, 7.466], [7.4, 0.712, 9.753], [1.931, 3.184, 10.412], [7.77, 0.373, 6.568], [4.191, 5.452, 6.096], [7.452, 2.142, 10.57], [1.474, 7.513, 7.942], [6.908, 3.823, 12.543], [8.383, 5.905, 6.389], [7.542, 0.557, 8.164], [5.347, 9.317, 7.916], [9.937, 8.491, 6.179], [5.214, 8.133, 9.03], [2.143, 9.734, 6.104], [0.084, 3.611, 12.097], [4.883, 8.59, 12.283], [3.879, 8.378, 9.869], [9.98, 10.255, 11.202], [5.153, 6.782, 8.115], [8.458, 3.424, 8.255], [1.955, 2.021, 12.885], [2.932, 2.97, 9.169], [3.49, 0.096, 11.212], [5.375, 6.476, 6.518], [7.388, 8.997, 12.539], [8.534, 5.994, 8.014], [2.313, 8.276, 11.887], [9.028, 3.075, 6.757], [8.076, 9.946, 14.927], [9.913, 4.895, 9.94], [8.937, 9.77, 6.269], [0.714, 6.29, 11.762], [9.098, 7.178, 5.643], [3.725, 9.862, 5.663], [1.899, 6.135, 7.162], [8.618, 10.351, 10.348], [8.52, 4.809, 9.125], [6.325, 8.039, 11.799], [2.922, 4.879, 6.923], [5.168, 9.394, 6.287], [10.449, 7.977, 7.634], [8.143, 10.206, 13.338], [0.84, 8.941, 5.4], [6.408, 8.038, 10.152], [0.373, 1.103, 10.968], [9.663, 10.17, 12.786], [1.078, 2.44, 11.578], [6.382, 10.398, 5.854], [2.355, 1.893, 8.116], [1.148, 7.635, 10.978], [4.251, 2.242, 9.758], [6.832, 2.275, 12.097], [8.192, 1.866, 6.06], [4.686, 1.108, 10.804], [2.261, 3.598, 6.132], [1.594, 7.167, 9.501], [8.988, 4.465, 5.905], [10.186, 5.073, 11.531], [7.33, 5.207, 11.816], [4.327, 1.508, 24.927], [9.864, 0.079, 21.745], [3.038, 3.262, 25.297], [5.519, 6.81, 19.203], [1.662, 3.26, 23.827], [0.539, 8.511, 23.53], [8.319, 5.004, 23.336], [8.314, 8.506, 23.336], [8.375, 1.435, 17.16], [4.324, 8.508, 24.928], [4.349, 1.434, 19.342], [5.792, 5.01, 23.529], [5.478, 6.759, 25.348], [4.385, 6.69, 21.058], [3.066, 8.509, 23.344], [5.893, 3.293, 19.814], [1.537, 5.065, 19.834], [0.643, 3.161, 19.806], [6.817, 1.481, 20.042], [8.284, 6.757, 25.288], [7.323, -0.335, 21.598], [1.816, 8.067, 16.543], [1.661, 6.762, 23.829], [9.76, 3.449, 21.254], [3.033, -0.241, 25.299], [3.319, 8.44, 21.172], [1.889, 6.796, 21.714], [4.329, 5.008, 24.925], [9.619, 6.573, 21.282], [6.913, 3.26, 23.822], [6.877, 6.556, 17.646], [10.724, 6.761, 25.352], [5.48, 3.259, 25.35], [3.036, 6.762, 25.3], [1.834, -0.375, 21.534], [1.694, -0.44, 18.428], [9.572, 8.508, 24.92], [3.069, 5.012, 23.344], [0.542, 1.511, 23.531], [5.788, 8.511, 23.532], [1.942, 3.252, 21.628], [9.574, 1.51, 24.92], [5.937, -0.35, 19.859], [2.856, 1.132, 17.918], [5.475, -0.24, 25.352], [3.348, 1.521, 21.217], [8.282, -0.238, 25.285], [10.722, -0.24, 25.349], [0.534, 6.835, 19.94], [2.442, 3.246, 18.235], [8.285, 3.262, 25.298], [7.233, 6.768, 21.822], [6.905, -0.239, 23.82], [8.316, 1.518, 23.337], [8.356, 8.359, 21.262], [0.545, 5.012, 23.536], [10.727, 3.258, 25.351], [4.414, -0.241, 21.417], [1.659, -0.24, 23.827], [9.574, 5.008, 24.923], [10.124, 8.839, 20.03], [5.803, 8.544, 15.805], [6.908, 6.76, 23.819], [4.436, 3.276, 21.296], [3.161, 5.001, 21.204], [4.475, 8.694, 19.41], [2.476, 1.714, 16.074], [3.067, 1.507, 23.345], [8.23, 5.015, 21.213], [5.79, 1.511, 23.531], [8.457, 1.703, 21.175], [9.899, 1.28, 19.669], [9.559, 6.39, 18.584], [5.265, 1.86, 12.108], [3.977, 4.428, 16.301], [10.281, 3.597, 17.9], [10.342, 4.83, 16.388], [4.276, 4.801, 19.235], [1.883, -0.477, 14.353], [5.647, 0.736, 15.464], [2.13, 7.954, 19.524], [8.18, 3.43, 19.421], [8.485, 4.138, 16.244], [10.433, 1.334, 14.908], [6.953, 8.286, 19.828], [8.562, 8.648, 17.291], [8.032, 3.023, 17.596], [1.464, 5.536, 17.136], [7.142, 3.295, 21.731], [1.764, 1.45, 19.878], [2.831, 8.584, 17.761], [1.573, 1.169, 14.536], [3.805, 6.798, 17.852], [3.78, -0.545, 17.117], [6.603, -0.494, 16.127], [6.596, 5.225, 19.996], [3.125, 4.865, 17.654], [9.528, 6.407, 15.933], [6.444, -0.247, 17.97], [8.487, 7.062, 17.334], [10.99, 4.132, 15.023], [6.242, 3.134, 17.754], [10.865, -0.071, 20.401]]}, "run_times": ["melt and quench of 2 cells with the learned potential PET-MAD, 64 runs (175 atoms): 3,344 to 6,126 s each on 4 vCPUs (AMD EPYC, Intel Xeon).", "r²SCAN relaxation, 128 runs (175 atoms): 108 to 1,922 s each on 16 vCPUs (AMD EPYC, Intel Xeon).", "HSE06 single point, 3 runs (175 atoms): 608 to 1,364 s each on 16 vCPUs (AMD EPYC, Intel Xeon)."]}